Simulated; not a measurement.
{"formula": "ZnCo2O4", "space_group": "Fd-3m", "property": "relaxed structure and ground state", "method": {"name": "vdW-DF-cx", "program": "VASP 6.6.1", "in_general": "The crystal is relaxed with density functional theory in VASP, a plane-wave PAW code, using vdW-DF-cx, a nonlocal van der Waals functional, with spin. DFT starts from a learned potential's guess (PET-MAD or PET-OMat) where that lies near the starting structure, and from the starting structure too where the guess goes far. A few collinear magnetic orders are tried wherever a moment survives, and the relaxation keeps the starting symmetry unless such an order lowers it. All this is at 0 K, for perfectly ordered crystals, without zero-point energy, spin–orbit coupling or a Hubbard U. VASP gives the energies, forces and stresses, and our own optimiser moves the atoms and the cell, with the stress corrected for the finite cutoff."}, "structure": {"origin_choice": 2, "cell": {"a": 8.063}, "sites": [["Zn", "8a", 0.125, 0.125, 0.125], ["Co", "16d", 0.5, 0.5, 0.5], ["O", "32e", 0.2645, 0.2645, 0.2645]], "relaxed_in": "vdW-DF-cx", "starting_structure": "a calculated one from the Materials Project", "before_relaxation": {"space_group": "Fd-3m", "origin_choice": 2, "cell": {"a": 8.067}, "sites": [["Zn", "8a", 0.125, 0.125, 0.125], ["Co", "16d", 0.5, 0.5, 0.5], ["O", "32e", 0.2641, 0.2641, 0.2641]]}}, "values": {"volume_Å3_per_atom": 9.36, "density_g_per_cm3": 6.27, "formation_energy_eV_per_atom": -1.326, "band_gap_eV": 0.78, "least_direct_gap_eV": 0.78, "magnetic_order": "none"}, "notes_on_the_results": {"notes": ["Relaxed ZnCo₂O₄: space group Fd-3m, 14 atoms in the primitive cell, 9.36 Å³ per atom, 6.27 g/cm³", "Neighbours: Zn has 4 O at 1.95 Å [ZnO₄ tetrahedron]. Co has 6 O at 1.91 Å [CoO₆ octahedron, angles 83 to 97°]. O has 3 Co at 1.91 Å and 1 Zn at 1.95 Å. The shortest Co–Co distance is 2.85 Å, Zn–Co 3.34 Å and Zn–Zn 3.49 Å.", "Formation energy: −1.326 eV per atom, from hcp Zn (space group P6_3/mmc), ferromagnetic hcp Co (space group P6_3/mmc) and O₂ molecules.", "Magnetism: no moments. No lower state came from starting with parallel or opposed spins.", "Band gap (vdW-DF-cx): 0.78 eV, direct, at a point near k = (0.92, 0, 0). Here k is in the reciprocal axes of the conventional cell."]}, "run_times": {"this_calculation": ["VASP, vdW-DF-cx single point, 7 runs (14 atoms): from 44 s (4×4×4 k-mesh, light settings) to 25 min (5×5×5 k-mesh, spin-polarised, light settings) on 16 vCPUs, summing to 40 min.", "VASP, vdW-DF-cx single point, 2 runs (28 atoms, 54 k-points, spin-polarised, light settings): 5.5 to 22 min each on 32 vCPUs (AMD EPYC).", "The learned potential PET-OMat, finite-difference Hessian to precondition DFT's relaxation (14 atoms): 19 s on 4 vCPUs (AMD EPYC).", "VASP, vdW-DF-cx relaxation (14 atoms, 4×4×4 k-mesh, 3 steps): 1.9 min on 16 vCPUs (Intel Xeon).", "VASP, vdW-DF-cx single point with band energies (14 atoms, 6×6×6 k-mesh, bands at 56 k-points): 3.5 min on 16 vCPUs (AMD EPYC).", "Together these used 27 vCPU-hours."]}}